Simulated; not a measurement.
{"formula": "VMoAs2", "space_group": "Pmc2_1", "property": "magnetic moments under pressure", "method": {"name": "r²SCAN, from cells of slightly less and more volume with the shape and atoms relaxed, at 0 K", "program": "dft", "known_error": "In our tests of r²SCAN on three strongly magnetic metals, the net moment's fall with pressure was within 12% of the measured one in two of them, but three times too small in YFe₂, and in 29 crystals whose d ln m/d ln V was 1 or more, another meta-GGA found no magnetic order in half, and typically differed by a factor of two in the rest."}, "notes": ["The remaining notes are on the crystal's structure and ground state.", "r²SCAN can give a metal moments that are too large, or that the real one lacks, and can choose the wrong order."], "structure": {"cell": {"a": 3.389, "b": 6.376, "c": 5.915}, "sites": [["V", "2a", 0, 0.0602, 0], ["Mo", "2b", 0.5, 0.4389, 0.0154], ["As", "2a", 0, 0.3171, 0.3104], ["As", "2b", 0.5, 0.1766, 0.7022]], "relaxed_in": "r²SCAN", "starting_structure": "a calculated one from the Materials Project"}, "values": {"log_moment_slope_with_log_volume": 4.31, "hydrostatic_bulk_modulus_GPa": 128}, "ground_state": {"method": "r²SCAN", "program": "dft", "energy_above_hull_meV_per_atom": 36, "magnetic_order": "antiferromagnetic"}, "notes_on_the_results": {"notes": ["With 2% less and more volume (steps of 0.02 in ln V), and the shape and atoms relaxed, in the same magnetic order, the pressure changes by +2.71 and −2.41 GPa, which is a bulk modulus of 128 GPa. Each 1% of volume changes a by 0.47%, b by 0.27% and c by 0.26%.", "The integral of the spin density's size, which is 0.49 μB per atom, changes by −8.76% when squeezed and by +8.46% when stretched, so d ln m/d ln V is 4.31."]}, "run_times": {"this_property": ["r²SCAN relaxation in a fixed cell, 6 runs (16 atoms, 336 k-points, spin-polarised): from 71 s (2 steps) to 2.0 min (5 steps) on 16 vCPUs (AMD EPYC), summing to 9.8 min."]}}